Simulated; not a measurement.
{"formula": "Ni2ZnGe", "space_group": "Fm-3m", "property": "plasma frequency and Fermi velocity", "method": {"name": "r²SCAN", "program": "The DFT code and BoltzTraP2 26.3.1", "known_error": "In our tests on 28 metals, its plasma frequencies missed the measured ones by 13% in the median and were mostly too high, most of all in the magnets Fe and FeSn, at 1.7 and 2.6 times the measured."}, "notes": ["BoltzTraP2 interpolated the bands from 145 irreducible k-points. The sums over the Fermi surface are at 300 K, without spin–orbit coupling. The plasma frequency is Drude's, unscreened. All electrons are taken to have one mean free path λ, which isn't calculated. Correlations that make electrons heavier are left out."], "values": {"plasma_frequency_eV": 6.94, "rms_fermi_velocity_1e5_m_per_s": 7.02, "resistivity_times_mean_free_path_1e-16_ohm_m2": 7.2}, "structure": {"cell": {"a": 5.736}, "sites": [["Ni", "8c", 0.25, 0.25, 0.25], ["Zn", "4a", 0, 0, 0], ["Ge", "4b", 0.5, 0.5, 0.5]], "relaxed_in": "r²SCAN", "starting_structure": "a calculated one from the Materials Project"}, "ground_state": {"method": "r²SCAN", "program": "dft", "energy_above_hull_meV_per_atom": 49, "magnetic_order": "none"}, "run_times": {"this_property": ["r²SCAN single point with band energies, 3 runs (4 atoms, 1,024 k-points): from 6 s (bands at 72 k-points) to 9 s (bands at 320 k-points) on 4 vCPUs (AMD EPYC), summing to 22 s.", "BoltzTraP2, band interpolation and Boltzmann transport, 2 runs (4 atoms, 3 bands): 12 s (145 irreducible k-points) and 13 s (72 irreducible k-points) on 4 vCPUs (AMD EPYC).", "Together these used 3.1 vCPU-minutes."]}}